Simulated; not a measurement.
{"formula": "BiSc2WO8", "space_group": "Cmmm", "property": "lattice thermal conductivity", "of": {"temperature_K": 300}, "method": {"name": "harmonic phonons by finite displacements in r²SCAN", "program": "Our DFT code for the forces and phonopy 4.13 for the interpolation, with our own scripts for the force constants and sums", "known_error": "In our tests of r²SCAN, 11 of 136 crystals with a measured structure had an imaginary mode, and in 7 crystals whose lowest mode was at 20i to 73i cm⁻¹, VASP's lay within 9 cm⁻¹ of it."}, "notes": ["The electrons are smeared by 0.15 eV, which weakens any anomaly that comes from the Fermi surface.", "In a metal an imaginary mode can depend on the functional: in our test on a compound without moments, one of about 70i cm⁻¹ in r²SCAN was a real 75 in PBEsol.", "The k-points can move a metal's low modes far: in our tests a denser mesh raised one by half in one metal, and made a large imaginary one real in another.", "Wavevectors q are in the reciprocal axes of the conventional cell.", "The vibrations are calculated without spin–orbit coupling, which can shift them with such heavy atoms."], "caution": "Some of these results are doubtful; see the notes after them.", "structure": {"cell": {"a": 6.708, "b": 6.864, "c": 6.525}, "sites": [["Bi", "2a", 0, 0, 0], ["Sc", "4l", 0, 0.5, 0.2574], ["W", "2d", 0, 0, 0.5], ["O", "4g", 0.3178, 0, 0], ["O", "4h", 0.2869, 0, 0.5], ["O", "8n", 0, 0.1912, 0.2835]], "relaxed_in": "r²SCAN", "starting_structure": "a calculated one from the Alexandria database"}, "values": {"conductivity_W_per_m_K": null}, "ground_state": {"method": "r²SCAN", "program": "our DFT code", "energy_above_hull_meV_per_atom": 81, "magnetic_order": "none"}, "notes_on_the_results": {"notes": ["No conductivity was calculated, since the Boltzmann equation needs every phonon to be real.", "The imaginary modes weren't calculated again with more k-points, although too few can make one where the bands are steep.", "There are imaginary modes at 3 of the 6 wavevectors that were calculated. The lowest calculated mode is 495i cm⁻¹ at q = (1/2, 1/2, 1/2). It has 95% of its kinetic energy on O. O moves furthest. So the crystal, as calculated, would distort at 0 K.", "The remaining notes are on the crystal's structure and ground state.", "The ground state's Fermi level lies about 1.0 eV below a gap of about 0.9 eV, with 1 hole between them for every 12 atoms."]}, "run_times": {"this_property": ["Our DFT code, r²SCAN single point (12 atoms, 512 k-points): 31 s on 4 vCPUs (Intel Xeon).", "Our DFT code, r²SCAN single point, 54 runs: from 15 s (12 atoms, 512 k-points) to 3.3 min (24 atoms, 256 k-points) on 16 vCPUs, summing to 40 min.", "phonopy, phonon spectrum and thermal properties from given force constants (12 atoms): 2 s on 4 vCPUs (AMD EPYC).", "phonopy, phonon density of states from given force constants (12 atoms): 2 s on 4 vCPUs (AMD EPYC).", "Together these used 11 vCPU-hours."]}}